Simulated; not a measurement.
{"formula": "RbPbBi", "space_group": "Imm2", "property": "relaxed structure and formation energy", "method": {"name": "r²SCAN+rVV10", "program": "our DFT code"}, "notes": ["A learned potential took the relaxation's first steps, and DFT finished it. No distortion of lower symmetry was looked for, except any that an order of spins or orbitals brings, so the crystal may be unstable against one.", "The hull is built from a list of measured and predicted phases of these elements, in the same method. Most of those were relaxed by a learned potential and then loosely by DFT, which in a few left the potential's cell as it was.", "Without spin–orbit coupling, which lowers free atoms of Tl, Pb, Bi and Po, the cohesive energy is too high.", "The states at the Fermi level are averaged over about 0.1 eV.", "A label such as Rb1 counts that element's sites, in the structure's order.", "The formation energy is relative to bcc Rb, fcc Pb and rhombohedral Bi."], "values": {"formation_energy_eV_per_atom": -0.376, "energy_above_hull_meV_per_atom": 0, "cohesive_energy_eV_per_atom": 2.54, "band_gap_eV": 0.0, "states_at_fermi_level_per_eV_per_atom": 0.19, "unenhanced_sommerfeld_coefficient_mJ_per_K2_per_mol_of_atoms": 0.44, "density_g_per_cm3": 7.45, "volume_Å3_per_atom": 37.27, "magnetic_order": "none", "formation_energy_with_spin_orbit_eV_per_atom": -0.399, "band_gap_with_spin_orbit_eV": 0.0, "states_at_fermi_level_with_spin_orbit_per_eV_per_atom": null, "dimensions_of_bonding": 3, "is_polar": true, "nearest_neighbours_Å": {"Pb–Bi": 3.18, "Rb–Bi": 3.94}, "neighbours": {"Rb1": "6 Bi (4 at 3.94 and 2 at 4.13 Å), 6 Pb (4 at 3.99 and 2 at 4.12 Å) and 4 Rb (2 at 4.12 and 2 at 4.22 Å)", "Rb2": "6 Bi (4 at 3.95 and 2 at 3.96 Å), 6 Pb (2 at 3.97 and 4 at 4.01 Å) and 4 Rb (2 at 4.12 and 2 at 4.22 Å)", "Pb": "4 Bi (2 at 3.18 and 2 at 3.67 Å), 2 Pb at 3.21 and 3.46 Å and 6 Rb at 3.97 to 4.12 Å", "Bi": "4 Pb (2 at 3.18 and 2 at 3.67 Å), 2 Bi at 3.26 and 3.59 Å and 6 Rb at 3.94 to 4.13 Å"}, "lowest_mixture_of_other_formulas": [{"formula": "Rb3Pb2Bi3", "space_group": "Cmcm", "share_of_atoms": 0.889, "formation_energy_eV_per_atom": -0.377, "structure_is_from": "Alexandria"}, {"formula": "Pb", "share_of_atoms": 0.111}], "energy_above_that_mixture_meV_per_atom": -41}, "structure": {"cell": {"a": 6.848, "b": 6.668, "c": 9.793}, "sites": [["Rb", "2a", 0, 0, 0], ["Rb", "2b", 0, 0.5, 0.2478], ["Pb", "4d", 0, 0.2405, 0.6121], ["Bi", "4c", 0.238, 0, 0.3871]], "relaxed_in": "r²SCAN+rVV10", "before_relaxation": {"source": "a calculated one, made by putting other elements into a structure from the Materials Project or the Crystallography Open Database and relaxing it with the learned potential PET-OMat", "space_group": "Imm2", "cell": {"a": 6.889, "b": 7.01, "c": 9.808}, "sites": [["Rb", "2a", 0, 0, 0], ["Rb", "2b", 0, 0.5, 0.2441], ["Pb", "4d", 0, 0.2274, 0.599], ["Bi", "4c", 0.2505, 0, 0.3764]]}}, "notes_on_the_results": {"notes": ["The values with spin–orbit coupling rest on a further run, with no atom moved. All the others leave it out. In our tests on six compounds, our DFT code and VASP differed by 0.01 eV per atom on average in the coupling's effect on the formation energy. Its states at the Fermi level have no value with spin–orbit coupling, since the further runs, on their own k-points, don't agree well enough with the ground state.", "Another structure of this formula, one from our own calculations in space group C222_1, lies 1 meV per atom below the crystal, which counts as a tie, and its volume is about 5% larger.", "No moments survive from a start with parallel spins.", "It has no gap, as the valence and conduction bands overlap, by at least 0.67 eV.", "With spin–orbit coupling it has no gap, as the valence and conduction bands overlap by at least 0.71 eV. Without it there is none, as they overlap by at least 0.67 eV. The two overlaps come from different k-points, so a change in them needn't all be the coupling's."], "on_the_method": {"known_error": "On compounds with a large volume per atom in our tests, it missed measured formation enthalpies by 0.06 eV per atom and volumes by 1.7% on average. Its competing phases and elements may have used any of our builds. Put on one zero, their energies agreed within 0.13 meV per atom in nine of ten, but about one magnetic run in fifty ended in another state."}}, "run_times": {"relaxation_and_ground_state": ["The learned potential PET-MAD, first guess at the structure, which DFT may not use (6 atoms): 13 s on 4 vCPUs (AMD EPYC).", "Our DFT code, r²SCAN+rVV10 single point, 3 runs (6 atoms): from 10 s (144 k-points, light settings) to 44 s (144 k-points, spin-polarised, light settings) on 4 vCPUs (Intel Xeon), summing to 71 s.", "Our DFT code, r²SCAN+rVV10 relaxation, 2 runs (6 atoms): 1.7 min (180 k-points, 9 steps) and 1.8 min (384 k-points, 7 steps) on 4 vCPUs (Intel Xeon).", "Our DFT code, r²SCAN+rVV10 single point with band energies, 4 runs (6 atoms, 192 k-points): from 17 s (bands at 24 k-points) to 89 s (bands at 543 k-points) on 4 vCPUs, summing to 2.7 min.", "Our DFT code, r²SCAN+rVV10 single point with density of states (6 atoms, 75 k-points, 600-point k-mesh for the density of states): 55 s on 4 vCPUs (Intel Xeon Platinum 8488C).", "Our DFT code, r²SCAN+rVV10+SOC single point with density of states (6 atoms, 75 k-points, 600-point k-mesh for the density of states): 4.0 min on 4 vCPUs (Intel Xeon Platinum 8488C).", "Our DFT code, r²SCAN+rVV10+SOC single point with band energies (6 atoms, 75 k-points, bands at 13 k-points): 31 s on 4 vCPUs (Intel Xeon Platinum 8488C).", "Together these used 52 vCPU-minutes."]}}